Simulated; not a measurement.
{"formula": "Cs3Cu3As2", "space_group": "R-3m", "property": "electric field gradients and quadrupole couplings", "method": {"name": "r²SCAN+rVV10", "program": "dft", "known_error": "In our tests on 74 crystals, 83 quadrupole couplings of various elements lay typically 10% from the measured ones, and within 25% four times in five, though small ones can be far off."}, "notes": ["The gradients are for atoms at rest. Vzz is the tensor's principal value of largest size. A coupling is the size of eQVzz/h, for the isotope's tabulated quadrupole moment Q (Stone, IAEA, INDC(NDS)-0833, 2021). A site's number counts its element's sites in the structure's order.", "The remaining notes are on the crystal's structure and ground state.", "The gap in r²SCAN+rVV10 is typically 20 to 30% too narrow, by our tests."], "values": {"sites": {"Cs1": {"Vzz_1e21_V_per_m2": -7.18, "asymmetry": 0.0, "isotope": "133Cs", "quadrupole_coupling_size_MHz": 0.596, "highest_NQR_line_MHz": 0.128}, "Cs2": {"Vzz_1e21_V_per_m2": 3.77, "asymmetry": 0.0, "isotope": "133Cs", "quadrupole_coupling_size_MHz": 0.313, "highest_NQR_line_MHz": 0.067}, "Cu": {"Vzz_1e21_V_per_m2": -9.55, "asymmetry": 0.11, "Vzz_axis": "towards a neighbouring As", "isotope": "63Cu", "quadrupole_coupling_size_MHz": 50.8, "highest_NQR_line_MHz": 25.5}, "As": {"Vzz_1e21_V_per_m2": 0.53, "asymmetry": 0.0, "isotope": "75As", "quadrupole_coupling_size_MHz": 3.96, "highest_NQR_line_MHz": 1.98}}}, "structure": {"cell": {"a": 6.238, "c": 20.962}, "sites": [["Cs", "3a", 0, 0, 0], ["Cs", "6c", 0, 0, 0.4102], ["Cu", "9d", 0.5, 0, 0.5], ["As", "6c", 0, 0, 0.2367]], "relaxed_in": "r²SCAN+rVV10", "starting_structure": "a calculated one, made by putting other elements into a structure from the Materials Project or the Crystallography Open Database and relaxing it with the learned potential PET-OMat"}, "ground_state": {"method": "r²SCAN+rVV10", "program": "dft", "energy_above_hull_meV_per_atom": 12, "magnetic_order": "none"}, "notes_on_the_results": {"notes": ["Among the atoms of Cu, Vzz lies along 3 different directions.", "By Löwdin's projections, Cu's d orbitals hold 9.78 electrons, and dxy + dx²−y² − (dxz + dyz)/2 − dz² is +0.12, with z along the axis of Vzz. These counts move charge from anions to cations, so they compare only between sites with like neighbours, and to about 0.03 electron. A positive imbalance makes Vzz more positive, but uneven p orbitals, which aren't counted, often outweigh it."]}, "run_times": {"this_property": ["r²SCAN+rVV10 single point with electric field gradients (8 atoms, 196 k-points): 48 s on 4 vCPUs (Intel Xeon).", "r²SCAN+rVV10 single point (8 atoms, 196 k-points): 43 s on 4 vCPUs (Intel Xeon).", "Together these used 6.1 vCPU-minutes."]}}